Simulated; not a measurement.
{"formula": "Cs2CdSn3Se8", "space_group": "P2_12_12_1", "property": "point defect", "of": {"defect": "Cd on Sn's site", "site": ["Sn", "4a", 0.2341, 0.4258, 0.9847]}, "method": {"name": "DD-RSH-CAM supercell at one k-point, with the atoms held where r²SCAN+rVV10 left them after a search in PBEsol, and corrected for its size", "program": "VASP 6.6.1, with our DFT code for the band gap and the permittivities, and pydefect 0.10.1 for the correction"}, "notes": ["Charges from +2 to −2 were calculated, in a supercell of 112 atoms whose images lie 15.0 Å apart. There, at one mean-value k-point, away from Γ, VASP relaxed 20 defect structures with PBEsol, and then, with r²SCAN+rVV10, the best at each charge that the defect held. A relaxation stops, often at its first step in the second functional, once it is predicted to gain under 4 meV more in the first or 8 meV in the second, and that gain is counted. One that runs out of steps may have up to 50 meV left. The size correction (after Kumagai and Oba) uses a static permittivity taken as 7.8 to 11.7 by axis. In our DFT code's perturbation theory with r²SCAN a polar vibration is too near zero in frequency to fix the permittivity, and that vibration is taken as real and very soft. Of three sites it is on the one that is lowest at a charge of −2, by 0.06 and 0.22 eV in PBEsol. Its other charges were started only there, and on another site its levels may differ.", "This Cd has no valence electron left to give once the defect's charge is −2, so at 0 and +2 the further holes are on the host's atoms. Only the nearest neighbours are listed, so longer bonds may be left out.", "The remaining notes are on the crystal's structure and ground state.", "The gap in r²SCAN+rVV10 is typically 20 to 30% too narrow, by our tests."], "caution": "Some of these results are doubtful; see the notes after them.", "values": {"host_band_gap_eV": 2.6, "stable_charges": [2, 0, -2], "further_charges_may_be_stable": true, "transition_levels": [{"charges": "+2/0", "above_valence_band_eV": 0.98, "below_conduction_band_eV": 1.63}, {"charges": "0/-2", "above_valence_band_eV": 1.71, "below_conduction_band_eV": 0.9}]}, "structure": {"cell": {"a": 7.962, "b": 12.67, "c": 18.559}, "sites": [["Cs", "4a", 0.2442, 0.1844, 0.1565], ["Cs", "4a", 0.249, 0.8787, 0.0499], ["Cd", "4a", 0.0169, 0.9978, 0.3461], ["Sn", "4a", 0.0077, 0.479, 0.6535], ["Sn", "4a", 0.2341, 0.4258, 0.9847], ["Sn", "4a", 0.2393, 0.4433, 0.3231], ["Se", "4a", 0.0088, 0.1163, 0.9499], ["Se", "4a", 0.0151, 0.107, 0.7376], ["Se", "4a", 0.0253, 0.8751, 0.2298], ["Se", "4a", 0.0337, 0.8682, 0.4587], ["Se", "4a", 0.2358, 0.6323, 0.1588], ["Se", "4a", 0.2352, 0.6239, 0.9542], ["Se", "4a", 0.2411, 0.8596, 0.8506], ["Se", "4a", 0.2411, 0.6418, 0.3546]], "relaxed_in": "r²SCAN+rVV10", "starting_structure": "a measured one from the Crystallography Open Database"}, "ground_state": {"method": "r²SCAN+rVV10", "program": "our DFT code", "energy_above_hull_meV_per_atom": 0, "magnetic_order": "none"}, "notes_on_the_results": {"notes": ["VASP then ran DD-RSH-CAM on five of the defect's structures and on the perfect cell, with the atoms held. Those are the states that were stable in r²SCAN or might become so, and the hybrid hasn't tested any other charge. The valence-band top is the perfect cell's highest level, moved by r²SCAN's step from its k-point to the true top, and the gap of 2.6 eV is DD-RSH-CAM's by our DFT code. These values leave out spin–orbit coupling, which narrows the ground state's gap by 0.08 eV. DD-RSH-CAM's share of exact exchange falls from 100% at short range to 18% at long range, which is the inverse of the crystal's electronic permittivity, and is half way between at 0.4 Å.", "As the Fermi level rises through the gap, the defect's charge goes from +2 to 0, then −2. (+2/0) lies 0.98 eV above the valence-band top and 1.63 eV below the conduction-band bottom. It takes more than one electron at once, and there the charge +1 lies at most 0.98 eV higher (which is what a free hole adds to the charge of 0), so the size of any negative U isn't known. (0/−2) lies 1.71 eV above the valence-band top and 0.90 eV below the conduction-band bottom. It takes more than one electron at once (negative U), and there the charge −1 lies 0.21 eV higher.", "Counting from the valence-band top, the study from r²SCAN+rVV10's energies, in HSE06's gap of 2.0 eV, has (+2/0) at 0.51 eV; (0/−1) at 1.16 eV; (−1/−2) at 1.30 eV. That puts (+2/0) 1.50 eV, (0/−1) 0.86 eV and (−1/−2) 0.71 eV below HSE06's conduction-band bottom. That study's energy at a charge of −1 isn't plain r²SCAN's, whose self-interaction tends to spread a carrier. The trapped hole's energy is taken from its orbital, as calculated in the same structure without that carrier.", "At a charge of −2, it has 4 Se at 2.59 to 2.73 Å, where Sn had 4 Se at 2.49 to 2.57 Å. At a charge of 0, it has 3 Se at 2.53 to 2.62 Å, where Sn had 4 Se at 2.49 to 2.57 Å (of which 1 Se is now 4.10 Å away), and lies 0.6 Å off the site, and one Se atom has moved 1.0 Å away from the defect's site, and two Se have formed a bond of 2.37 Å. At a charge of +2, it has 3 Se at 2.56 to 2.66 Å, where Sn had 4 Se at 2.49 to 2.57 Å (of which 2 Se are now 3.39 to 3.67 Å away), and lies 1.6 Å off the site, and one Se atom has moved 1.4 Å towards the defect's site, and two Se have formed a bond of 2.38 Å.", "At a charge of 0, DD-RSH-CAM leaves a force of 0.8 eV/Å, net of any in the perfect cell, on an atom, so that state might gain up to some tenths of an eV by relaxing. With self-interaction taken out, the study in r²SCAN traps a hole 1.30 eV from the valence-band top, at a charge of −1. Methods can differ by half an eV or more on such a carrier, even on one structure."], "on_the_method": {"known_error": "This sort of defect wasn't checked systematically, but donors' levels deeper than 0.1 eV were 0.4 eV from measured ones on average, and anion vacancies' 0.2 eV."}}, "run_times": {"this_property": ["Our DFT code, r²SCAN DFPT permittivity and Born charges with their ground state (56 atoms, 12 k-points, 24-point k-mesh for the density and further k-points of its own for the field's response): 10 min on 16 vCPUs (AMD EPYC).", "Our DFT code, RPA@r²SCAN dielectric matrix at one q-point with its ground state (56 atoms, 1 k-point, 7,810 empty bands, 100 eV screening cutoff): 90 min on 16 vCPUs (Intel Xeon).", "Our DFT code, DD-RSH-CAM single point (56 atoms, 4 k-points): 16 min on 32 vCPUs (AMD EPYC).", "Our DFT code, DD-RSH-CAM's screened stand-in single point with band energies (56 atoms, 4 k-points, bands at 1 k-point): 18 min on 32 vCPUs (AMD EPYC).", "Our DFT code, r²SCAN single point, 2 runs (56 atoms): 22 s (6 k-points) and 2.6 min (24 k-points) on 16 vCPUs.", "Our DFT code, r²SCAN single point with band energies, 3 runs (56 atoms, 6 k-points): from 2.4 min (bands at 27 k-points) to 6.4 min (bands at 14 k-points) on 16 vCPUs (Intel Xeon), summing to 13 min.", "Our DFT code, HSE06 single point with band energies (56 atoms, 4 k-points, bands at 1 k-point): 24 min on 32 vCPUs (Intel Xeon).", "Our DFT code, r²SCAN single point with band energies (56 atoms, 18 k-points, bands at 4 k-points): 55 s on 16 vCPUs (AMD EPYC).", "Our DFT code, r²SCAN DFPT Γ-point phonons, permittivity and Born charges with their ground state (56 atoms, 12 k-points, 24-point k-mesh for the density and further k-points of its own for the field's response): 31 min on 16 vCPUs (AMD EPYC).", "pydefect, finite-size charge corrections, 32 runs: 2 to 9 s each on 4 vCPUs, summing to 92 s.", "Its runs, timed or not, include those on the perfect crystal, and the semilocal search for the defect's structures."]}}